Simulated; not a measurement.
{"formula": "TlLa2NiO6", "space_group": "P2_1/c", "property": "refractive index and optical absorption", "method": {"name": "r²SCAN+U by independent particles, moved to HSE06's gap, without excitons, local fields, phonons or spin–orbit coupling", "program": "dft", "known_error": "We have no test on magnets, and in our tests on 54 other crystals with direct gaps over 1.2 eV, it missed the refractive index measured below the gap by 3% on average."}, "notes": ["HSE06 can hold up moments and open a false gap in a compound that is really a metal, as many with one d electron or a mixed valence are.", "The onsets share the error of HSE06's gap. In our tests on 44 magnetic insulators of 3d metals, HSE06 missed the measured gap, mostly an edge of absorption, by 0.7 eV on average, and was usually too wide.", "Coordinates of k are in the reciprocal axes of the conventional cell.", "The remaining notes are on the crystal's structure and ground state.", "In our tests on oxides, the gap in r²SCAN with a U missed measured ones by 0.5 eV on average, and was about as often too wide as too narrow.", "r²SCAN+U can choose the wrong magnetic order, or give one to a crystal that really has none."], "caution": "Some of these results are doubtful; see the notes after them.", "values": {"refractive_index_at_long_wavelengths": 2.44, "electronic_permittivity": 5.95, "refractive_index_at_589_nm": 2.96, "refractive_index_at_589_nm_by_polarisation": {"at 45° from c": 2.67, "along b": 2.99, "at 13° from a": 3.21}, "birefringence_at_long_wavelengths": 0.225, "birefringence_at_589_nm": 0.537, "abbe_number": null, "onset_of_direct_absorption_at_1_per_μm_eV": 2.04, "onset_above_band_gap_eV": 0.49, "onset_of_direct_absorption_at_10_per_μm_eV": 2.3, "direct_absorption_at_589_nm_per_μm": 2.9, "efficiency_of_an_ideal_solar_cell_0.5_μm_thick_by_direct_absorption_percent": 15.4}, "structure": {"cell": {"a": 5.675, "b": 5.733, "c": 9.756, "beta": 122.04}, "sites": [["Tl", "2a", 0, 0, 0], ["La", "4e", 0.2752, 0.0493, 0.7569], ["Ni", "2d", 0.5, 0, 0.5], ["O", "4e", 0.1474, 0.0323, 0.254], ["O", "4e", 0.2949, 0.6905, 0.0612], ["O", "4e", 0.3739, 0.2267, 0.0569]], "relaxed_in": "r²SCAN+U (U = 2.4 eV on Ni)", "starting_structure": "a calculated one from the Alexandria database"}, "ground_state": {"method": "r²SCAN+U", "program": "dft", "energy_above_hull_meV_per_atom": 75, "magnetic_order": "ferromagnetic"}, "notes_on_the_results": {"notes": ["Every transition is moved up by 1.23 eV, which makes the least direct gap 2.03 eV, as in HSE06. The band gap in HSE06 is 1.55 eV, and without phonons nothing is absorbed between the two.", "The transition across r²SCAN+U's least direct gap, at a point near k = (0, 0.43, 0), is weak: its Kane energy 2|p|²/m is 0.39 eV, as a mean over polarisations. That is summed over the 2 transitions within about 0.03 eV of the lowest. The first transition at that point whose mean Kane energy is 1 eV or more lies 0.85 eV higher.", "Some polarisation reaches 1 per μm at 2.03 eV, and at 2.24 eV all of them do, a spread of 0.21 eV. The first polarisation lies along a and the last along b, 90° apart.", "Up to 9 eV, the mean ε₂, smoothed by 0.1 eV, has peaks of 4.5 at 2.4 eV, 4.7 at 3.0 eV, 4.6 at 4.9 eV and 4.5 at 7.2 eV.", "Light of 589 nm lies above the direct gap, so the index there is the real part of a complex one, which we haven't tested and which can change fast with the wavelength. The mean index doesn't rise from 656 nm to 486, where it is 2.74 and 2.42, so it has no Abbe number.", "Sunlight (AM1.5G) offers 27.3 mA/cm² above the band gap of 1.55 eV, of which a film 500 nm thick on a mirror, with no reflection at its front, absorbs 13.6 by direct transitions. With only the radiative loss of a perfect absorber with that gap, a film's efficiency would be 15.4%. With so indirect a gap a real film also absorbs with a phonon's help, as silicon does, and could be far more efficient. That is as uncertain as the absorption near the edge.", "The shift exceeds the gap that it corrects, so the strength of the absorption near the edge is uncertain. Where that absorption is strong, the index is uncertain too, even at long wavelengths. In a magnet one shift for all transitions is crude, and those within an ion's own shell, which colour many such crystals, are missing. If p, d or f levels of Tl form a band edge, spin–orbit coupling mixes them, which can brighten a weak or forbidden transition, though not one that parity forbids, and can shrink the spread between polarisations. r²SCAN+U misplaces the f levels of La, so the transitions from or to them are unreliable.", "The remaining notes are on the crystal's structure and ground state.", "The gap depends on the magnetic order: on the k-points of the final runs in r²SCAN+U, an order with opposed spins at +6.9 meV per Ni has a gap about 0.4 eV wider than the given order's."]}, "run_times": {"this_property": ["HSE06 single point with band energies (20 atoms, 30 k-points, bands at 9 k-points, spin-polarised): 51 s on 16 vCPUs (Intel Xeon).", "r²SCAN+U single point with independent-particle optics (20 atoms, 192 k-points, 207 bands, k·p interpolation between the k-points, spin-polarised): 2.9 min on 16 vCPUs (Intel Xeon).", "r²SCAN+U single point with independent-particle optics (20 atoms, 192 k-points, 1 k-point for the optics, 84 empty bands, spin-polarised): 80 s on 16 vCPUs (Intel Xeon).", "Together these used 81 vCPU-minutes."]}}